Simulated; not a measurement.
{"formula": "NiMnIn2O6", "space_group": "P2_1/c", "property": "lattice thermal conductivity", "of": {"temperature_K": 300}, "method": {"name": "the phonons' Boltzmann equation with three-phonon, four-phonon and isotope scattering but none by spins, and wave-like tunnelling between branches, on forces from r²SCAN+U", "program": "The DFT code, phono3py 4.13 and FourPhonon 1.3, with our own scripts for the force constants", "known_error": "In our test of r²SCAN near 300 K on 44 crystals that are bonded in three dimensions, it lay typically 13% above single crystals' measured values and 50% above polycrystals', and one in ten was off by a factor of 2. None of those was a metal or a magnet, or held hydrogen."}, "notes": ["The crystal is taken as perfectly ordered, and any mixing of its elements on one kind of site, as in a solid solution, would usually lower the conductivity, and greatly if their masses differ widely.", "The conductivity is a mean over directions, for the perfect lattice as it is at 0 K, whether or not that survives to this temperature.", "The force constants were fitted to the forces in 70 randomly displaced supercells, with Born charges found by perturbation theory with PBEsol+U, on the crystal as relaxed in that, with a U of 3.9 eV on Mn and 6.2 eV on Ni.", "The forces are those of the ferromagnetic state that was calculated, at 0 K. Heat that the spins carry is left out, and so is their scattering of phonons. That scattering would lower the lattice's part, above all where the spins are disordered. In our test at 300 K, MnF₂, MnO and MnTe, and NiO and Fe₂O₃ with a U, came out at 0.7 to 1.4 times their measured conductivities, but Cr₂O₃ at 3.4 times.", "The strongest bonds set the cubic forces' share, which says little of a loosely held atom.", "The carriers' medians are weighted by the heat that each mode carries, and that of the free path needn't be the product of the other two. These medians follow whichever modes still carry the heat, so more scattering can raise them.", "Branches are counted from the lowest at each wavevector.", "The phonons' mesh has 315 wavevectors, and a listed mode's share of the heat is that of all its equivalent wavevectors together. The modes nearest Γ also stand for the longer waves that the mesh misses, so their shares, and those of the lowest frequencies, depend on the mesh.", "Tunnelling between branches is in the conductivity, and is left out of the shares of the heat and of the medians.", "The grains' walls are taken to scatter every phonon. The values by axis within one grain have the bulk crystal's tunnelling.", "The heat capacity and the diffusivity too are the vibrations' alone.", "Wavevectors q are in the reciprocal axes of the conventional cell.", "The remaining notes are on the crystal's structure and ground state.", "In our tests on oxides, the gap in r²SCAN with a U missed measured ones by 0.5 eV on average, and was about as often too wide as too narrow.", "r²SCAN+U can choose the wrong magnetic order, or give one to a crystal that really has none."], "values": {"conductivity_W_per_m_K": 3.4, "conductivity_by_axis_W_per_m_K": {"a": 3.2, "b": 4.1, "c": 3.0}, "principal_conductivities_W_per_m_K": [2.8, 3.2, 4.1], "isotopically_pure_conductivity_W_per_m_K": 3.4, "conductivity_in_100_nm_grains_W_per_m_K": 2.5, "conductivity_by_axis_within_one_100_nm_grain_W_per_m_K": {"a": 2.5, "b": 2.8, "c": 2.2}, "frequency_below_which_heat_is_carried_in_100_nm_grains_cm-1": {"50%": 72, "90%": 307}, "percent_of_heat_by_the_lowest_three_branches_in_100_nm_grains": 64, "lattice_thermal_diffusivity_mm2_per_s": 1.1, "isochoric_heat_capacity_MJ_per_m3_K": 3.06, "heat_carriers": {"median_free_path_nm": 33, "median_speed_km_per_s": 3.2, "median_lifetime_ps": 7.7, "percent_of_heat_capacity_that_carries_half_the_heat": 0.31}, "frequency_below_which_heat_is_carried_cm-1": {"50%": 63, "90%": 247}, "percent_of_heat_by_frequency_cm-1": {"0 to 50": 31, "50 to 100": 46, "100 to 150": 6, "150 to 200": 4, "200 to 250": 4, "250 to 300": 3, "300 to 350": 2, "350 to 400": 1, "over 400": 5}, "percent_of_heat_by_branch": {"1": 24, "2": 22, "3": 29, "4": 2, "5": 1, "6": 1, "7 to 60": 21}, "modes_that_carry_the_most_heat": [{"branch": 3, "at": "q = (0, 1/7, 0)", "equivalent_wavevectors": 2, "frequency_cm-1": 64, "speed_km_per_s": 6.8, "lifetime_ps": 29, "percent_of_heat": 12.3}, {"branch": 1, "at": "q = (0, 0, 1/5)", "equivalent_wavevectors": 2, "frequency_cm-1": 30, "speed_km_per_s": 3.3, "lifetime_ps": 49, "percent_of_heat": 4.2}, {"branch": 3, "at": "q = (1/9, 0, −1/5)", "equivalent_wavevectors": 2, "frequency_cm-1": 54, "speed_km_per_s": 6.4, "lifetime_ps": 14, "percent_of_heat": 4.1}, {"branch": 3, "at": "q = (0, 1/7, 1/5)", "equivalent_wavevectors": 4, "frequency_cm-1": 81, "speed_km_per_s": 5.7, "lifetime_ps": 7.7, "percent_of_heat": 3.5}, {"branch": 2, "at": "q = (1/9, 1/7, 0)", "equivalent_wavevectors": 4, "frequency_cm-1": 45, "speed_km_per_s": 3.4, "lifetime_ps": 16, "percent_of_heat": 2.7}, {"branch": 1, "at": "q = (1/9, 0, −1/5)", "equivalent_wavevectors": 2, "frequency_cm-1": 27, "speed_km_per_s": 3.2, "lifetime_ps": 33, "percent_of_heat": 2.5}, {"branch": 2, "at": "q = (1/9, 1/7, −1/5)", "equivalent_wavevectors": 4, "frequency_cm-1": 44, "speed_km_per_s": 3.5, "lifetime_ps": 13, "percent_of_heat": 2.3}, {"branch": 3, "at": "q = (0, 0, 1/5)", "equivalent_wavevectors": 2, "frequency_cm-1": 50, "speed_km_per_s": 5.2, "lifetime_ps": 10, "percent_of_heat": 2.2}], "heat_capacity_weighted_anharmonic_linewidth_percent_of_frequency": 3.7, "cubic_forces_at_classical_thermal_displacements_percent_of_harmonic": 14, "four_phonon_percent_of_heat_carrying_phonons_scattering": 13, "tunnelling_percent_of_conductivity": 16}, "structure": {"cell": {"a": 5.139, "b": 5.352, "c": 9.136, "beta": 124.02}, "sites": [["Ni", "2a", 0, 0, 0], ["Mn", "2d", 0.5, 0, 0.5], ["In", "4e", 0.2246, 0.0631, 0.7472], ["O", "4e", 0.1406, 0.1896, 0.4377], ["O", "4e", 0.2448, 0.7062, 0.4281], ["O", "4e", 0.3882, 0.0577, 0.2621]], "relaxed_in": "r²SCAN+U (U = 2.4 eV on Ni and 1.7 eV on Mn)", "starting_structure": "a calculated one from the Materials Project"}, "ground_state": {"method": "r²SCAN+U", "program": "dft", "energy_above_hull_meV_per_atom": 43, "magnetic_order": "ferromagnetic"}, "notes_on_the_results": {"notes": ["The direction of the lowest principal value lies 9° from the normal to a and b.", "The conductivity would be 15% higher without four-phonon scattering, and unchanged in the relaxation-time approximation.", "Our own correction for the longest sound waves, which phono3py's mesh samples poorly, gives 19% of the conductivity.", "Tunnelling isn't calculated again for the mean values without four-phonon scattering, with one isotope of each element and in grains, but is held at 0.53 W/(m K).", "By the fitted force constants, the lowest optical mode at Γ is 83 cm⁻¹, with 75% of its kinetic energy on In and 16% on O; and the lowest mode of the waves that double the cell, at q = (0, 0, 1/2), is 69 cm⁻¹, moving the atoms mostly along a, with 62% of its kinetic energy on In, 19% on O and 10% on Ni.", "A separate calculation of its harmonic spectrum, by frozen waves, found no imaginary mode at its own wavevectors."]}, "run_times": {"this_property": ["Drawing of randomly displaced supercells: 2 s on 4 vCPUs (AMD EPYC).", "r²SCAN+U single point, 74 runs (spin-polarised): from 29 s (60 atoms, 12 k-points) to 3.0 min (100 atoms, 18 k-points) on 16 vCPUs, summing to 79 min.", "PBEsol+U single point, 2 runs (20 atoms, spin-polarised): 14 s (54 k-points) and 82 s (200 k-points) on 4 vCPUs (Intel Xeon).", "PBEsol+U relaxation (20 atoms, 54 k-points, spin-polarised, 4 steps): 28 s on 4 vCPUs (Intel Xeon Platinum 8488C).", "PBEsol+U single point with band energies (20 atoms, 200 k-points, bands at 105 k-points, spin-polarised): 4 s on one H100 GPU.", "PBEsol+U single point with band energies, 2 runs (20 atoms, 200 k-points, spin-polarised): 47 s (bands at 20 k-points) and 87 s (bands at 60 k-points) on 4 vCPUs (Intel Xeon Platinum 8488C).", "PBEsol+U DFPT permittivity and Born charges with their ground state (20 atoms, 72 k-points, 384-point k-mesh for the field's response in a reduced basis, spin-polarised): 2.8 min on one H100 GPU.", "phono3py and FourPhonon, phonon Boltzmann transport with three-phonon scattering and randomly sampled four-phonon processes, after a fit of force constants to given forces (20 atoms, 315 three-phonon q-points): 4.5 min on 16 vCPUs (AMD EPYC).", "Together these used 23 vCPU-hours and 2.9 min of an H100."]}}